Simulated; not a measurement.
{"formula": "La3ZrZn4", "space_group": "P4/mmm", "property": "electric field gradients and quadrupole couplings", "method": {"name": "r²SCAN", "program": "dft", "known_error": "In our tests on 74 crystals, none a known magnet or with a U, 83 quadrupole couplings lay typically 10% from the measured ones, but small ones can be far off, and in four salts with nearly degenerate d orbitals Fe's Mössbauer splittings were mostly 1.6 to 3 times too large."}, "notes": ["The gradients are for atoms at rest. Vzz is the tensor's principal value of largest size. A coupling is the size of eQVzz/h, for the isotope's tabulated quadrupole moment Q (Stone, IAEA, INDC(NDS)-0833, 2021). A site's number counts its element's sites in the structure's order.", "The gradients are those of the magnetic state, whose order, uneven filling of the orbitals or slight distortion can give a site a gradient or an asymmetry that the structure's symmetry forbids. Where it makes a site's atoms differ, the largest is given. An NQR line leaves out the hyperfine field of that order, which would split it."], "caution": "Some of these results are doubtful; see the notes after them.", "structure": {"cell": {"a": 3.602, "c": 14.853}, "sites": [["La", "1a", 0, 0, 0], ["La", "2g", 0, 0, 0.267], ["Zr", "1b", 0, 0, 0.5], ["Zn", "2h", 0.5, 0.5, 0.1325], ["Zn", "2h", 0.5, 0.5, 0.4055]], "relaxed_in": "r²SCAN", "starting_structure": "a calculated one from the Alexandria database"}, "values": {"sites": {"La1": {"Vzz_1e21_V_per_m2": -6.25, "asymmetry": 0.0, "Vzz_axis": "along c", "isotope": "139La", "quadrupole_coupling_size_MHz": 31.1, "highest_NQR_line_MHz": 6.67}, "La2": {"Vzz_1e21_V_per_m2": -8.17, "asymmetry": 0.0, "Vzz_axis": "along c (towards a neighbouring Zr)", "isotope": "139La", "quadrupole_coupling_size_MHz": 40.7, "highest_NQR_line_MHz": 8.72}, "Zr": {"Vzz_1e21_V_per_m2": 6.82, "asymmetry": 0.0, "isotope": "91Zr", "quadrupole_coupling_size_MHz": 29.0, "highest_NQR_line_MHz": 8.7}, "Zn1": {"Vzz_1e21_V_per_m2": -0.79, "asymmetry": 0.0, "isotope": "67Zn", "quadrupole_coupling_size_MHz": 2.32, "highest_NQR_line_MHz": 0.696}, "Zn2": {"Vzz_1e21_V_per_m2": -0.59, "asymmetry": 0.0, "isotope": "67Zn", "quadrupole_coupling_size_MHz": 1.73, "highest_NQR_line_MHz": 0.52}}}, "ground_state": {"method": "r²SCAN", "program": "dft", "energy_above_hull_meV_per_atom": 48, "magnetic_order": "antiferromagnetic"}, "notes_on_the_results": {"notes": ["At Zr, Zn1 and Zn2, a coarser mesh of k-points may change the gradient by up to a quarter, or by 0.04 × 10²¹ V/m² where it is small.", "The remaining notes are on the crystal's structure and ground state.", "DFT often gives a metal weak moments that the real one lacks, so this one's may not be real."]}, "run_times": {"this_property": ["r²SCAN single point with electric field gradients, 2 runs (16 atoms, spin-polarised): 36 s (256 k-points) and 54 s (486 k-points) on 16 vCPUs (AMD EPYC)."]}}